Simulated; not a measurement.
{"series": "GaN with 2 X on cation sites and 2 Hf on cation sites, in a cell of 48 formula units, stress-free", "what_changes": "the element X", "about": "These values are gathered from the members' own records, and the series may have further members that aren't given here. A pair of members is compared in the methods that have both. The methods disagree on it if two put it in opposite orders, each by more than any stated margin, and it's otherwise too close to tell if one is within that margin. Signs are counted likewise. A percentage is null where the mean size is within the margin. Agreement between methods doesn't show that they're right.", "quantities": [{"quantity": "the rock salt phase's energy over the wurtzite phase's, in meV per formula unit", "methods_and_checks": ["DFT, from structures that the learned potential PET-MAD proposed. Each semilocal functional has its own relaxations, and any other method is a single point on those of r²SCAN+rVV10. Rock salt's cations are always quasi-random. The nearest checks against measurements follow, for r²SCAN+rVV10. The dopant's share past which rock salt is lower than wurtzite, against where it first appears in films: 33% off on 4 values (mark 25%). This missed our marks. It's 49% against 35 to 40% in AlScN, 37% against 58% in ZnMgO, and 19% against 30% in AlCrN."], "members": [{"member": "Mg", "r²SCAN+rVV10": 758.6, "r²SCAN": 814.2, "PBEsol": 728.1, "LDA": 742.7, "HSE06": 820.3}, {"member": "Ca", "r²SCAN+rVV10": 736.8, "r²SCAN": 792.5, "PBEsol": 704.0, "LDA": 716.7, "HSE06": 802.4}, {"member": "Zn", "r²SCAN+rVV10": 796.6, "r²SCAN": 852.4, "PBEsol": 767.7, "LDA": 785.0, "HSE06": 857.9}, {"member": "Be", "r²SCAN+rVV10": 805.6, "r²SCAN": 857.2, "PBEsol": 772.9, "LDA": 790.2, "HSE06": 861.3}, {"member": "Sr", "r²SCAN+rVV10": 763.0, "r²SCAN": 817.0, "PBEsol": 724.3, "LDA": 739.5, "HSE06": 826.9}], "agreement": {"margin": 2.0, "all methods": {"on_each_member's_sign": {"agree": 5, "disagree": 0}, "on_each_pair's_order": {"agree": 9, "disagree": 1}}, "r²SCAN against r²SCAN+rVV10": {"on_each_member's_sign": {"agree": 5, "disagree": 0}, "on_each_pair's_order": {"agree": 10, "disagree": 0}, "mean_difference": 54.5, "mean_absolute_difference_as_percent_of_the_mean_size": 7.1, "mean_absolute_difference_in_changes_between_members_as_percent_of_their_mean_size": 5.8}, "PBEsol against r²SCAN+rVV10": {"on_each_member's_sign": {"agree": 5, "disagree": 0}, "on_each_pair's_order": {"agree": 9, "disagree": 1}, "mean_difference": -32.7, "mean_absolute_difference_as_percent_of_the_mean_size": 4.2, "mean_absolute_difference_in_changes_between_members_as_percent_of_their_mean_size": 12.5}, "LDA against r²SCAN+rVV10": {"on_each_member's_sign": {"agree": 5, "disagree": 0}, "on_each_pair's_order": {"agree": 9, "disagree": 1}, "mean_difference": -17.3, "mean_absolute_difference_as_percent_of_the_mean_size": 2.2, "mean_absolute_difference_in_changes_between_members_as_percent_of_their_mean_size": 16.2}, "HSE06 against r²SCAN+rVV10": {"on_each_member's_sign": {"agree": 5, "disagree": 0}, "on_each_pair's_order": {"agree": 10, "disagree": 0}, "mean_difference": 61.6, "mean_absolute_difference_as_percent_of_the_mean_size": 8.0, "mean_absolute_difference_in_changes_between_members_as_percent_of_their_mean_size": 12.8}}}, {"quantity": "the wurtzite phase's gap, in eV", "methods_and_checks": ["DFT, from structures that the learned potential PET-MAD proposed. Each semilocal functional has its own relaxations, and any other method is a single point on those of r²SCAN+rVV10. The gap counts a defect's level. The nearest checks against measurements follow. The HSE06 gap, against AlScN, AlBN, AlYN and ZnMgO films: 12% off on 13 values (mark 10%); the changes are 39% off; 7 of 8 go the right way. This missed our marks."], "members": [{"member": "Mg", "r²SCAN+rVV10": 2.38, "r²SCAN": 2.38, "PBEsol": 1.9, "LDA": 2.13, "HSE06": 3.25}, {"member": "Ca", "r²SCAN+rVV10": 2.25, "r²SCAN": 2.24, "PBEsol": 1.78, "LDA": 2.0, "HSE06": 3.16}, {"member": "Zn", "r²SCAN+rVV10": 2.21, "r²SCAN": 2.2, "PBEsol": 1.75, "LDA": 1.97, "HSE06": 3.11}, {"member": "Be", "r²SCAN+rVV10": 2.43, "r²SCAN": 2.43, "PBEsol": 1.96, "LDA": 2.18, "HSE06": 3.3}, {"member": "Sr", "r²SCAN+rVV10": 1.97, "r²SCAN": 1.97, "PBEsol": 1.51, "LDA": 1.72, "HSE06": 2.9}], "agreement": {"margin": 0.03, "all methods": {"on_each_member's_sign": {"agree": 5, "disagree": 0}, "on_each_pair's_order": {"agree": 9, "disagree": 0, "too_close_to_tell": 1}}, "r²SCAN against r²SCAN+rVV10": {"on_each_member's_sign": {"agree": 5, "disagree": 0}, "on_each_pair's_order": {"agree": 10, "disagree": 0}, "mean_difference": -0.004, "mean_absolute_difference_as_percent_of_the_mean_size": 0.2, "mean_absolute_difference_in_changes_between_members_as_percent_of_their_mean_size": 2.8}, "PBEsol against r²SCAN+rVV10": {"on_each_member's_sign": {"agree": 5, "disagree": 0}, "on_each_pair's_order": {"agree": 9, "disagree": 0, "too_close_to_tell": 1}, "mean_difference": -0.468, "mean_absolute_difference_as_percent_of_the_mean_size": 20.8, "mean_absolute_difference_in_changes_between_members_as_percent_of_their_mean_size": 4.6}, "LDA against r²SCAN+rVV10": {"on_each_member's_sign": {"agree": 5, "disagree": 0}, "on_each_pair's_order": {"agree": 9, "disagree": 0, "too_close_to_tell": 1}, "mean_difference": -0.248, "mean_absolute_difference_as_percent_of_the_mean_size": 11.0, "mean_absolute_difference_in_changes_between_members_as_percent_of_their_mean_size": 1.8}, "HSE06 against r²SCAN+rVV10": {"on_each_member's_sign": {"agree": 5, "disagree": 0}, "on_each_pair's_order": {"agree": 10, "disagree": 0}, "mean_difference": 0.896, "mean_absolute_difference_as_percent_of_the_mean_size": 39.9, "mean_absolute_difference_in_changes_between_members_as_percent_of_their_mean_size": 14.7}}}, {"quantity": "the barrier to uniform reversal by the layered hexagonal structure, in meV per formula unit", "methods_and_checks": ["DFT, from structures that the learned potential PET-MAD proposed. Each semilocal functional has its own relaxations, and any other method is a single point on those of r²SCAN+rVV10. A barrier is its top over the starting state, so it leaves out the larger climb from any lower structure on the way. Barriers have no measured values. The nearest checks against measurements follow, for r²SCAN+rVV10. The steepest slope of a uniform reversal's energy against its polarisation, in stress-free cells, against alloy films' coercive fields: 4.0 times as large on 9 values (mark 50%). This missed our marks. In clamped AlScN it's 6 times. Films switch by nuclei and moving walls. That slope's relative changes, against those of coercive fields: the changes are 39% off; 12 of 14 go the right way. This met our marks."], "members": [{"member": "Mg", "r²SCAN+rVV10": 416.8, "r²SCAN": 423.5, "PBEsol": 396.4, "LDA": 411.3, "HSE06": 418.0}, {"member": "Ca", "r²SCAN+rVV10": 411.9, "r²SCAN": 419.1, "PBEsol": 389.7, "LDA": 403.5, "HSE06": 414.9}, {"member": "Zn", "r²SCAN+rVV10": 429.3, "r²SCAN": 435.3, "PBEsol": 408.4, "LDA": 424.6, "HSE06": 429.3}, {"member": "Be", "r²SCAN+rVV10": 431.5, "r²SCAN": 436.2, "PBEsol": 410.4, "LDA": 426.7, "HSE06": 430.2}, {"member": "Sr", "r²SCAN+rVV10": 430.0, "r²SCAN": 436.0, "PBEsol": 405.2, "LDA": 420.7, "HSE06": 431.5}], "agreement": {"margin": 2.0, "all methods": {"on_each_member's_sign": {"agree": 5, "disagree": 0}, "on_each_pair's_order": {"agree": 7, "disagree": 1, "too_close_to_tell": 2}}, "r²SCAN against r²SCAN+rVV10": {"on_each_member's_sign": {"agree": 5, "disagree": 0}, "on_each_pair's_order": {"agree": 7, "disagree": 0, "too_close_to_tell": 3}, "mean_difference": 6.12, "mean_absolute_difference_as_percent_of_the_mean_size": 1.4, "mean_absolute_difference_in_changes_between_members_as_percent_of_their_mean_size": 10.9}, "PBEsol against r²SCAN+rVV10": {"on_each_member's_sign": {"agree": 5, "disagree": 0}, "on_each_pair's_order": {"agree": 7, "disagree": 0, "too_close_to_tell": 3}, "mean_difference": -21.9, "mean_absolute_difference_as_percent_of_the_mean_size": 5.2, "mean_absolute_difference_in_changes_between_members_as_percent_of_their_mean_size": 19.3}, "LDA against r²SCAN+rVV10": {"on_each_member's_sign": {"agree": 5, "disagree": 0}, "on_each_pair's_order": {"agree": 8, "disagree": 0, "too_close_to_tell": 2}, "mean_difference": -6.54, "mean_absolute_difference_as_percent_of_the_mean_size": 1.5, "mean_absolute_difference_in_changes_between_members_as_percent_of_their_mean_size": 24.4}, "HSE06 against r²SCAN+rVV10": {"on_each_member's_sign": {"agree": 5, "disagree": 0}, "on_each_pair's_order": {"agree": 7, "disagree": 0, "too_close_to_tell": 3}, "mean_difference": 0.88, "mean_absolute_difference_as_percent_of_the_mean_size": 0.3, "mean_absolute_difference_in_changes_between_members_as_percent_of_their_mean_size": 19.3}}}, {"quantity": "the barrier on the lowest free path found, in meV per formula unit", "methods_and_checks": ["DFT, from structures that the learned potential PET-MAD proposed. Each semilocal functional has its own relaxations, and any other method is a single point on those of r²SCAN+rVV10. A barrier is its top over the starting state, so it leaves out the larger climb from any lower structure on the way. On a free path the rows of atoms needn't reverse in step, so its barrier depends on the cell's size. The main method is r²SCAN+rVV10. The other methods have only the saddle that is highest in the main one. Barriers have no measured values. The nearest checks against measurements follow, for r²SCAN+rVV10. The steepest slope of a uniform reversal's energy against its polarisation, in stress-free cells, against alloy films' coercive fields: 4.0 times as large on 9 values (mark 50%). This missed our marks. In clamped AlScN it's 6 times. Films switch by nuclei and moving walls. That slope's relative changes, against those of coercive fields: the changes are 39% off; 12 of 14 go the right way. This met our marks."], "members": [{"member": "Mg", "r²SCAN+rVV10": 114.4, "r²SCAN": 108.2, "PBEsol": 107.2, "LDA": 114.6, "HSE06": 104.7}, {"member": "Ca", "r²SCAN+rVV10": 107.8, "r²SCAN": 102.0, "PBEsol": 101.3, "LDA": 108.2, "HSE06": 98.9}, {"member": "Zn", "r²SCAN+rVV10": 116.6, "r²SCAN": 110.1, "PBEsol": 109.3, "LDA": 117.1, "HSE06": 106.3}, {"member": "Be", "r²SCAN+rVV10": 114.6, "r²SCAN": 108.5, "PBEsol": 107.7, "LDA": 114.9, "HSE06": 104.7}, {"member": "Sr", "r²SCAN+rVV10": 103.2, "r²SCAN": 97.7, "PBEsol": 97.0, "LDA": 103.5, "HSE06": 95.0}], "agreement": {"margin": 2.0, "all methods": {"on_each_member's_sign": {"agree": 5, "disagree": 0}, "on_each_pair's_order": {"agree": 7, "disagree": 0, "too_close_to_tell": 3}}, "r²SCAN against r²SCAN+rVV10": {"on_each_member's_sign": {"agree": 5, "disagree": 0}, "on_each_pair's_order": {"agree": 7, "disagree": 0, "too_close_to_tell": 3}, "mean_difference": -6.02, "mean_absolute_difference_as_percent_of_the_mean_size": 5.4, "mean_absolute_difference_in_changes_between_members_as_percent_of_their_mean_size": 7.1}, "PBEsol against r²SCAN+rVV10": {"on_each_member's_sign": {"agree": 5, "disagree": 0}, "on_each_pair's_order": {"agree": 8, "disagree": 0, "too_close_to_tell": 2}, "mean_difference": -6.82, "mean_absolute_difference_as_percent_of_the_mean_size": 6.1, "mean_absolute_difference_in_changes_between_members_as_percent_of_their_mean_size": 8.6}, "LDA against r²SCAN+rVV10": {"on_each_member's_sign": {"agree": 5, "disagree": 0}, "on_each_pair's_order": {"agree": 8, "disagree": 0, "too_close_to_tell": 2}, "mean_difference": 0.34, "mean_absolute_difference_as_percent_of_the_mean_size": 0.3, "mean_absolute_difference_in_changes_between_members_as_percent_of_their_mean_size": 2.1}, "HSE06 against r²SCAN+rVV10": {"on_each_member's_sign": {"agree": 5, "disagree": 0}, "on_each_pair's_order": {"agree": 7, "disagree": 0, "too_close_to_tell": 3}, "mean_difference": -9.4, "mean_absolute_difference_as_percent_of_the_mean_size": 8.4, "mean_absolute_difference_in_changes_between_members_as_percent_of_their_mean_size": 15.5}}}, {"quantity": "the polarisation that reverses by the layered hexagonal structure, in μC/cm²", "methods_and_checks": ["DFT, from structures that the learned potential PET-MAD proposed. Each semilocal functional has its own relaxations, and any other method is a single point on those of r²SCAN+rVV10. The nearest checks against measurements follow, for r²SCAN+rVV10. The polarisation, against the remanent one of AlScN, AlBN, AlYN, AlGdN, GaScN and ZnMgO films: 7% off on 15 values (mark 10%); the changes are 37% off; 6 of 6 go the right way. This met our marks."], "members": [{"member": "Mg", "r²SCAN+rVV10": 131.2, "r²SCAN": 130.6, "PBEsol": 130.8, "LDA": 133.5}, {"member": "Ca", "r²SCAN+rVV10": 129.4, "r²SCAN": 128.8, "PBEsol": 129.1, "LDA": 131.8}, {"member": "Zn", "r²SCAN+rVV10": 131.8, "r²SCAN": 131.1, "PBEsol": 131.5, "LDA": 134.2}, {"member": "Be", "r²SCAN+rVV10": 133.1, "r²SCAN": 132.5, "PBEsol": 132.8, "LDA": 135.5}, {"member": "Sr", "r²SCAN+rVV10": 128.9, "r²SCAN": 128.3, "PBEsol": 128.6, "LDA": 131.2}], "agreement": {"margin": 0.3, "all methods": {"on_each_member's_sign": {"agree": 5, "disagree": 0}, "on_each_pair's_order": {"agree": 10, "disagree": 0}}, "r²SCAN against r²SCAN+rVV10": {"on_each_member's_sign": {"agree": 5, "disagree": 0}, "on_each_pair's_order": {"agree": 10, "disagree": 0}, "mean_difference": -0.62, "mean_absolute_difference_as_percent_of_the_mean_size": 0.5, "mean_absolute_difference_in_changes_between_members_as_percent_of_their_mean_size": 1.9}, "PBEsol against r²SCAN+rVV10": {"on_each_member's_sign": {"agree": 5, "disagree": 0}, "on_each_pair's_order": {"agree": 10, "disagree": 0}, "mean_difference": -0.32, "mean_absolute_difference_as_percent_of_the_mean_size": 0.2, "mean_absolute_difference_in_changes_between_members_as_percent_of_their_mean_size": 1.9}, "LDA against r²SCAN+rVV10": {"on_each_member's_sign": {"agree": 5, "disagree": 0}, "on_each_pair's_order": {"agree": 10, "disagree": 0}, "mean_difference": 2.36, "mean_absolute_difference_as_percent_of_the_mean_size": 1.8, "mean_absolute_difference_in_changes_between_members_as_percent_of_their_mean_size": 2.8}}}]}